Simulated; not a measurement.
{"formula": "AcFeO3", "space_group": "Imma", "property": "Bader charges", "method": {"name": "r²SCAN+U (U = 2.5 eV on Fe), with Bader's analysis of the density", "program": "our DFT code", "known_error": "In our tests on over 100 crystals, our DFT code's and VASP's mean charges of an element differed by 0.01 e in the median, and by about 0.3 e at most, in perchlorates, where our DFT code's match a calculation with all the electrons."}, "notes": ["A Bader charge is not an oxidation state: in a salt it's usually smaller, and in an alloy it also counts how the atoms share the space.", "Our own script averages the atoms' charges, and gives any maximum of the density on a bond between two like atoms of a non-metal or metalloid to those atoms.", "The values leave out spin–orbit coupling.", "The remaining notes are on the crystal's structure and ground state.", "In our tests on oxides, the gap in r²SCAN with a U missed measured ones by 0.5 eV on average, and was about as often too wide as too narrow.", "r²SCAN+U can choose the wrong magnetic order, or give one to a crystal that really has none."], "structure": {"cell": {"a": 5.627, "b": 7.953, "c": 5.674}, "sites": [["Fe", "4a", 0, 0, 0], ["Ac", "4e", 0, 0.25, 0.4974], ["O", "4e", 0, 0.25, 0.9463], ["O", "8g", 0.25, 0.0284, 0.25]], "relaxed_in": "r²SCAN+U (U = 2.5 eV on Fe)", "starting_structure": "a calculated one from the Open Quantum Materials Database"}, "values": {"mean_charges_e": {"Fe": 1.88, "Ac": 2.28, "O": -1.39}, "mean_basin_volumes_Å3": {"Fe": 7.2, "Ac": 20.0, "O": 12.1}}, "ground_state": {"method": "r²SCAN+U", "program": "our DFT code", "energy_above_hull_meV_per_atom": 0, "magnetic_order": "antiferromagnetic"}, "notes_on_the_results": {"notes": ["The remaining notes are on the crystal's structure and ground state.", "The crystal's relaxation began in space group Pnma with 20 atoms in the primitive cell, and ended within 0.03 Å of the higher symmetry of space group Imma."]}, "run_times": {"this_property": ["Our DFT code, r²SCAN+U single point with Bader charges (20 atoms, 150 k-points, spin-polarised): 63 s on 16 vCPUs (Intel Xeon)."]}}